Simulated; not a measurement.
{"formula": "C16H13BN2", "space_group": "P2_1", "property": "refractive index and optical absorption", "method": {"name": "r²SCAN+rVV10 by independent particles, moved to HSE06's gap, without excitons, local fields, phonons or spin–orbit coupling", "program": "dft", "known_error": "In our tests on three crystals of molecules or rare-gas atoms the refractive index was 6 to 9% too high, partly because their relaxed cells are denser than the measured ones."}, "notes": ["Local fields, which are strong in a molecule or a molecular ion, would lower the index most along its bonds, and can halve the birefringence.", "The onsets rest on HSE06's gap, which is too narrow in such crystals, and leave out excitons, which lower a real edge and so take back much of that error, or reverse it. In our two tests, that gap lay 0.3 and 0.4 eV above the measured edge of absorption.", "Coordinates of k are in the reciprocal axes of the conventional cell.", "The remaining notes are on the crystal's structure and ground state.", "In a crystal of molecules, the gap in r²SCAN+rVV10 was typically 35 to 45% narrower than by G₀W₀ in our tests."], "values": {"refractive_index_at_long_wavelengths": 1.93, "electronic_permittivity": 3.72, "refractive_index_at_589_nm": 2.04, "refractive_index_at_589_nm_by_polarisation": {"at 19° from c": 1.82, "along b": 2.0, "at 45° from a": 2.26}, "birefringence_at_long_wavelengths": 0.364, "birefringence_at_589_nm": 0.445, "abbe_number": 9.8, "onset_of_direct_absorption_at_1_per_μm_eV": 2.92, "onset_above_band_gap_eV": 0.03, "onset_of_direct_absorption_at_10_per_μm_eV": 3.34, "direct_absorption_at_589_nm_per_μm": 0, "efficiency_of_an_ideal_solar_cell_0.5_μm_thick_by_direct_absorption_percent": 5.3}, "structure": {"cell": {"a": 10.722, "b": 5.34, "c": 11.352, "beta": 115.92}, "sites": [["C", "2a", 0.0048, -0.0104, 0.2626], ["C", "2a", 0.0544, 0.3996, 0.4267], ["C", "2a", 0.0734, 0.8739, 0.6814], ["C", "2a", 0.0984, 0.6684, 0.7642], ["C", "2a", 0.1324, 0.0174, 0.3704], ["C", "2a", 0.1605, 0.2233, 0.4548], ["C", "2a", 0.1822, 0.7147, 0.1019], ["C", "2a", 0.2055, 0.525, 0.191], ["C", "2a", 0.274, 0.0697, 0.0222], ["C", "2a", 0.2917, 0.8752, 0.1127], ["C", "2a", 0.3373, 0.4858, 0.2941], ["C", "2a", 0.3835, 0.2204, 0.0362], ["C", "2a", 0.4258, 0.8387, 0.2184], ["C", "2a", 0.4468, 0.6394, 0.3082], ["C", "2a", 0.4632, 0.5, 0.7684], ["C", "2a", 0.485, 0.6885, 0.8591], ["H", "2a", 0.0127, 0.3302, 0.8014], ["H", "2a", 0.0707, 0.5629, 0.4886], ["H", "2a", 0.0801, 0.743, 0.0218], ["H", "2a", 0.1219, 0.4004, 0.1822], ["H", "2a", 0.1524, 1.0165, 0.702], ["H", "2a", 0.1964, 0.6499, 0.8506], ["H", "2a", 0.172, 0.0987, 0.9425], ["H", "2a", 0.2106, 0.8748, 0.3866], ["H", "2a", 0.2591, 0.5788, 0.6585], ["H", "2a", 0.3553, 0.3303, 0.3608], ["H", "2a", 0.3695, 0.3697, 0.9669], ["H", "2a", 0.4011, 0.814, 0.8485], ["H", "2a", 0.411, 0.9544, 0.5337], ["B", "2a", 0.3062, 0.2615, 0.5717], ["N", "2a", 0.3348, 0.4612, 0.6629], ["N", "2a", 0.4207, 0.1028, 0.5923]], "relaxed_in": "r²SCAN+rVV10", "starting_structure": "a measured one from the Crystallography Open Database"}, "ground_state": {"method": "r²SCAN+rVV10", "program": "dft", "energy_above_hull_meV_per_atom": 155, "magnetic_order": "none"}, "notes_on_the_results": {"notes": ["Every transition is moved up by 0.63 eV, which makes the least direct gap 2.90 eV, as in HSE06. That is also its band gap, to within 0.02 eV.", "The transition across r²SCAN+rVV10's least direct gap, at a point near k = (0.46, 0.46, −0.44), is weak: its Kane energy 2|p|²/m is 0.06 eV, as a mean over polarisations. That is summed over the 2 transitions within about 0.03 eV of the lowest. The first transition at that point whose mean Kane energy is 1 eV or more lies 0.50 eV higher.", "The polarisations' onsets lie close together: their spread, from where one reaches 1 per μm to where all do, is 0.05 eV.", "Up to 10 eV, the mean ε₂, smoothed by 0.1 eV, has 6 peaks, of which the lowest in energy and the most prominent are 2.3 at 3.5 eV, 4.0 at 4.0 eV, 5.6 at 5.8 eV and 2.5 at 6.7 eV.", "Sunlight (AM1.5G) offers 2.5 mA/cm² above the band gap of 2.88 eV, of which a film 500 nm thick on a mirror, with no reflection at its front, absorbs 2.2. With only the radiative loss of a perfect absorber with that gap, a film's efficiency would be 5.3%.", "The remaining notes are on the crystal's structure and ground state.", "Its volume ends 6% smaller than in the measured structure from which it began. The calculation leaves out thermal and zero-point expansion."]}, "run_times": {"this_property": ["HSE06 single point with band energies (64 atoms, 30 k-points, bands at 8 k-points): 1.8 min on 32 vCPUs (Intel Xeon).", "r²SCAN+rVV10 single point with independent-particle optics (64 atoms, 32 k-points, 16-point k-mesh for the optics, 237 bands, k·p interpolation between the k-points): 43 s on 16 vCPUs (AMD EPYC).", "r²SCAN+rVV10 single point with independent-particle optics (64 atoms, 32 k-points, 1 k-point for the optics, 82 empty bands): 52 s on 16 vCPUs (Intel Xeon).", "Together these used 82 vCPU-minutes."]}}